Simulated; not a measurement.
{"step": "Al(C2H5)3Cl* → Al(C2H5)2Cl* + C2H5*", "face": "Al₃Ta(110)", "about": "Part of a network of reactions for the thermal atomic layer deposition of Al3Ta on itself. The slab was cut from the crystal at rev-vdW-DF2's lattice (a = 3.846, c = 8.550 Å), and is 8.1 Å thick, with its lowest 57% of atoms held and Al outermost. In rev-vdW-DF2 it had the lowest surface energy of 23 endings of 9 low-index faces that aren't polar, each in its smallest cell, at chemical potentials midway between those of the film's equilibria with its two neighbouring solids. In rev-vdW-DF2's tests of this slab with Cl, CO and an adatom, a finer k-mesh than the energies' moved an energy of adsorption by up to 0.01 eV (0.7%), a wider cell (where the site was the same) by 0.01 eV (0.6%), and more held layers by 0.04 eV (2.3%), where the percentages are of those energies' mean size.", "method": "Plane-wave PAW DFT in our DFT code. rev-vdW-DF2 made the structures and vibrations, from starts that learned potentials proposed, and r²SCAN+rVV10, optB88-vdW and RPBE are single points on those structures. optB88-vdW is close kin to rev-vdW-DF2, so their agreement shows little, and RPBE has no dispersion, so it binds large fragments too weakly. A star marks what is adsorbed. Each fragment is alone in its cell on a clean face, where a film that grows is crowded and rough. Energies are electronic, with no zero-point energy unless they say so. The slab is Al66Ta18, with its lowest 48 atoms held, in a cell of 1.40 nm² by 27.5 Å, with a dipole correction. Its k-mesh is 2×2 shifted for structures and 3×3 for energies, which are extrapolated from a Gaussian smearing of 0.2 eV. Each energy had a search for lower electronic states. rev-vdW-DF2's also tested for a magnet, and the other methods have spin only where it found one. Wavenumbers are with the slab held still, so by the reduced mass the stretch of a bond to one of its atoms is too low, by up to about half where that atom is much the lighter. Reactants and products are each at their lowest found, and apart, from runs that aren't among those timed here. Atoms count as bonded within 1.22 times the sum of their covalent radii plus 0.1 Å, and hollows of different stacking aren't told apart.", "search": "The learned potential PET-MAD began 36 scans and 80 guesses with the bonds half made, and refined the lowest, which it also tried at 24 other places. Another learned potential climbed from 32 copies of the lowest tops. DFT tried 3 of the lowest paths, and a lower one may exist. Moves between sites and conformers are taken to be faster than the step. One calculator jumped between all these structures, which is the likely cause of any warning on its trajectory's energy.", "known_errors": ["Against 15 barriers of small molecules on Ru, Rh, Ir and NiAl, derived from measurements (three are those of functionals that match molecular beams, one of them RPBE), the mean absolute error was 0.41 eV (46% of the mean size) in rev-vdW-DF2, 0.50 (55%) in r²SCAN+rVV10, 0.35 (39%) in optB88-vdW and 0.16 (18%) in RPBE. On average rev-vdW-DF2 put the 7 from the gas 0.56 eV (77%) too low, the 5 splittings on the surface 0.29 eV (31%) too low and the 3 recombinations 0.28 eV (22%) too high. In rev-vdW-DF2, 29 differences between them of over 0.2 eV (0.87 on average) were 58% off, and 86% had the right sign. So rev-vdW-DF2 missed our pass mark (0.2 eV and 25%, with differences under 50% off and 85% right in sign). RPBE met it. Trends between faces are barely tested. No measured case had a halogen, a precursor or a large ligand, or was on Mo or a silicide.", "In all 26 whole reactions that were checked against tabulated enthalpies (of metal halides, carbonyls and RuO₄), all four methods put the way from the gaseous precursor to the film too far uphill, by a mean 1.6 to 1.9 eV a molecule (47% to 57% of the mean size). Their spread doesn't show this error, and how it's shared among the steps is unknown.", "A random 162 steps were searched again on PET-MAD alone, about three times as hard and from another seed. In rev-vdW-DF2 its top was over 0.1 eV lower (about 14% of a typical barrier) in 24, and that much higher in 11. Only 10 of the lower ones were converged saddles that lead to the products, and those were at most 0.5 eV lower.", "As a test of the program alone, VASP made r²SCAN+rVV10 single points on the same structures for 1099 steps of smaller fragments without spin. Its barriers differed from our DFT code's by a mean 0.004 eV (0.6% of their mean size), and by at most 0.03."], "outcome": "On the lowest proposed path DFT couldn't converge this step's saddle, so the barrier is only an estimate, which may be too high or too low. The top is no stationary point: DFT relaxed it with its reacting coordinates held where PET-MAD's path was highest, and with springs on any other bond within the adsorbate that was about to part. ", "reaction_energy_eV": {"rev-vdW-DF2": -0.63, "r²SCAN+rVV10": -0.7, "optB88-vdW": -0.5, "RPBE": -0.37, "range": "0.33 eV, 60% of their mean size (0.20 eV without RPBE)", "signs": "agree"}, "in_rev-vdW-DF2": {"apart": {"Al(C2H5)3Cl*": "C to 1 Al; Cl to 1 Al", "Al(C2H5)2Cl*": "Al to 3 Al and 1 Ta; C to 1 Al; Cl to 1 Al", "C2H5*": "C to 1 Al"}, "at_the_top": {"bonds_to_the_slab_Å": {"C2–Al(s)": [2.03], "Cl23–Al(s)": [2.83]}, "own_bonds_Å": {"C2–C5": 1.53, "Al1–C9": 1.96, "C9–C12": 1.54, "Al1–C16": 1.96, "C16–C19": 1.54, "Al1–Cl23": 2.21}, "bader_charge_e": -0.85, "bader_charges_e": {"Al1": 2.2, "C2": -0.59, "C5": 0.03, "C9": -0.68, "C12": 0.03, "C16": -0.68, "C19": 0.03, "Cl23": -0.86}, "work_function_eV": {"clean": 4.01, "with_it": 3.75}, "largest_move_of_a_slab_atom_Å": 0.29, "wavenumbers_cm-1": "27i 22i 23 35 45 45 58 75 75 89 94 109 113 132 195 209 233 237 261 269 359 434 554 574 621 629 642 871 901 901 920 929 943 981 986 996 1108 1180 1182 1195 1212 1218 1350 1356 1363 1364 1387 1390 1428 1437 1443 1444 1451 1453 2756 2898 2899 2901 2914 2916 2934 2946 2948 2951 2967 2968 2971 2982 2989", "structure_Å": "Al1 0.00 0.00 3.90; C2 2.98 -0.15 2.31; H3 1.99 0.34 2.49; H4 2.88 -1.21 2.62; C5 4.06 0.56 3.12; H6 5.05 0.09 2.94; H7 4.15 1.62 2.84; H8 3.88 0.51 4.21; C9 0.52 -1.79 4.49; H10 -0.08 -2.01 5.39; H11 1.57 -1.75 4.83; C12 0.34 -2.93 3.47; H13 0.62 -3.91 3.88; H14 0.96 -2.76 2.57; H15 -0.70 -3.00 3.12; C16 0.54 1.77 4.54; H17 -0.07 1.97 5.45; H18 1.58 1.71 4.90; C19 0.38 2.93 3.55; H20 1.03 2.79 2.67; H21 0.65 3.90 4.00; H22 -0.65 3.01 3.18; Cl23 -1.94 0.06 2.86; Al(s) 3.20 -0.12 0.29; Al(s) -2.23 -0.11 0.05"}}, "run_times": ["a search for a fragment's poses with the learned potential PET-MAD (107 atoms): 1,107 s on 16 vCPUs (AMD EPYC).", "a search for a step's saddles with the learned potential PET-MAD (107 atoms): 2,376 s on 16 vCPUs (AMD EPYC).", "rev-vdW-DF2 search for a saddle and its ends in our DFT code, with the learned potential PET-MAD choosing the steps, 2 runs (107 atoms): 668 to 3,867 s each on 16 vCPUs (AMD EPYC, Intel Xeon).", "rev-vdW-DF2 relaxation of a slab in our DFT code (84 atoms): 35 s on 16 vCPUs (AMD EPYC).", "rev-vdW-DF2 single point on a slab in our DFT code, with a search for lower electronic states, 3 runs (84 to 107 atoms): 17 to 278 s each on 16 vCPUs (AMD EPYC).", "r²SCAN+rVV10 single point on a slab in our DFT code, with a search for lower electronic states, 2 runs (84 to 107 atoms): 101 to 233 s each on 16 vCPUs (AMD EPYC, Intel Xeon).", "optB88-vdW single point on a slab in our DFT code, with a search for lower electronic states, 2 runs (84 to 107 atoms): 38 to 90 s each on 16 vCPUs (AMD EPYC, Intel Xeon).", "RPBE single point on a slab in our DFT code, with a search for lower electronic states, 2 runs (84 to 107 atoms): 43 to 179 s each on 16 vCPUs (AMD EPYC, Intel Xeon).", "searches for saddles and their ends with a learned potential, and not DFT (107 atoms): 22 s on one shared H100.", "rev-vdW-DF2 force constants of an adsorbate by finite differences in our DFT code, 4 runs (107 atoms): 686 to 1,549 s each on 16 vCPUs (AMD EPYC, Intel Xeon)."]}